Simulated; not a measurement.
{"formula": "InSiSe3", "space_group": "P-31m", "property": "surface energy and band edges", "of": {"face": "(1 0 -1 3)", "termination": "Se, with Se at 0.71 Å, half a plane of Si at 1.29 Å, Se at 1.41 Å, In at 1.65 Å, Se at 2.10 Å and Se at 2.81 Å beneath it as cut"}, "method": {"name": "r²SCAN+rVV10 on a slab, with HSE06 for the band edges that are marked so", "program": "dft", "known_error": "In our tests on ten faces, ionisation energies were on average 0.4 eV off in HSE06 and 0.8 in r²SCAN, and up to 1.1 and 1.7 too low (MgO), and seven faces' affinities 0.3 and 0.4 eV off on average, and up to 0.9 and 1.2; the surface energy is untested."}, "notes": ["Layers, chains or molecules can stay where the learned potential left them, with forces under the limit, so the outer atoms' moves are unsure.", "The cut isn't flat, but goes round some atoms.", "The cut breaks 3.4 In–Se (2.80 Å) bonds per nm², for the two new faces together.", "The slab is bare and stoichiometric. A learned potential (PET-OMat) chose its cut and starting positions, from which r²SCAN+rVV10 relaxed it, with its middle held. A reconstruction may have been missed.", "The remaining notes are on the crystal's structure and ground state.", "The gap in r²SCAN+rVV10 is typically 20 to 30% too narrow, by our tests."], "values": {"surface_energy_J_per_m2": 0.3, "ionisation_energy_eV": 6.07, "electron_affinity_eV": 4.81, "ionisation_energy_hse06_eV": 6.31, "electron_affinity_hse06_eV": 4.68, "gap_at_face_eV": 1.26, "tensile_surface_stress_averaged_over_directions_N_per_m": 0.2, "outer_atoms_move_out_from_slab_middle_A": {"Se": -0.07}}, "structure": {"cell": {"a": 6.519, "c": 6.788}, "sites": [["In", "2c", "1/3", "2/3", 0], ["Si", "2e", 0, 0, 0.1677], ["Se", "6k", 0.3362, 0, 0.2608]], "relaxed_in": "r²SCAN+rVV10", "starting_structure": "a calculated one, made by putting other elements into a structure from the Materials Project or the Crystallography Open Database and relaxing it with the learned potential PET-OMat", "slab": {"atoms": 80, "thickness_A": 16.8, "surface_cell": {"a": 6.52, "b": 18.54, "gamma": 79.9}}}, "ground_state": {"method": "r²SCAN+rVV10", "program": "dft", "energy_above_hull_meV_per_atom": 0, "magnetic_order": "none"}, "run_times": {"this_property": ["The learned potential PET-OMat, first guess at the structure, which DFT may not use (10 atoms): 14 s on 4 vCPUs (AMD EPYC).", "The learned potential PET-OMat, screening and relaxations of candidate slabs, 3 runs (at most 128 atoms): from 75 s (1 face) to 4.0 min (14 faces) on 16 vCPUs (AMD EPYC), summing to 6.8 min.", "r²SCAN+rVV10 relaxation in a fixed cell, 6 runs (cell with vacuum): from 10 s (30 atoms, 9 k-points, 2 steps) to 62 s (60 atoms, 6 k-points, 4 steps) on 16 vCPUs (AMD EPYC), summing to 3.8 min.", "r²SCAN+rVV10 single point, 6 runs: from 7 s (10 atoms, 4×4×4 k-mesh) to 21 s (10 atoms, 96 k-points) on 4 vCPUs (AMD EPYC), summing to 93 s.", "r²SCAN+rVV10 single point, 6 runs (cell with vacuum): from 10 s (40 atoms, 2 k-points) to 78 s (80 atoms, 8 k-points) on 16 vCPUs (AMD EPYC), summing to 3.8 min.", "r²SCAN+rVV10 single point with band energies, 3 runs (cell with vacuum): from 15 s (30 atoms, 16 k-points, bands at 7 k-points) to 2.4 min (80 atoms, 8 k-points, bands at 11 k-points) on 16 vCPUs (AMD EPYC), summing to 4.1 min.", "r²SCAN+rVV10 single point with band energies, 2 runs (10 atoms, bands at 1 k-point): 9 s (4×4×4 k-mesh) and 9 s (48 k-points) on 4 vCPUs (AMD EPYC).", "HSE06 single point with band energies (10 atoms, 4×4×4 k-mesh, bands at 3 k-points): 33 s on 16 vCPUs (Intel Xeon).", "HSE06 single point, 2 runs (cell with vacuum): 58 s (20 atoms, 4 k-points) and 24 min (40 atoms, 2 k-points) on 16 vCPUs (AMD EPYC).", "HSE06 single point (50 atoms, 2 k-points, cell with vacuum): 34 min on 32 vCPUs (AMD EPYC).", "Together these used 30 vCPU-hours.", "These runs were for 3 cuts of its faces together."]}}